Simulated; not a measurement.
{"material": "amorphous Zn₅₁In₃₄Si₁₅ oxide", "family": "amorphous oxide semiconductors", "design": {"base": "Zn", "second": "Si", "second_percent": 15, "third": "In", "third_percent": 34, "fourth": null, "fourth_percent": 0}, "nominal_atomic_percent": {"In": 14.66, "O": 56.9, "Si": 6.47, "Zn": 21.98}, "method": "One cell of this glass, which learned potentials quenched from the melt and DFT then relaxed. One cell's values scatter about the glass's. Springs kept the hot anions from pairing. So fast a quench leaves more disorder than a real glass has, and the composition may really crystallise or unmix. VASP then calculated the cells in r²SCAN+rVV10 at one k-point, without spin. A cell counts as relaxed if no force is over 0.15 eV/Å. A learned potential proposes how the ions follow a strain or a field, and directions in which it slides are pinned. That can leave one cell's modulus a fifth too high. The moduli are Voigt's averages, an upper bound. Neighbours are counted within 1.32 times the cation's usual distance to its three nearest anions, and their means are over the cations. The mean bond length averages each kind of bond's median. The formation energy is from the elements' crystals and molecules, whose runs had their own cutoff and k-meshes, with no correction. The electrons' responses are plain r²SCAN's. ε∞ is from our DFT code, by perturbation theory on a 3×3×3 mesh, with the cells as VASP had relaxed them. The ions' part of κ is VASP's, with Born charges from a finite field at one k-point. The spectrum is VASP's, of independent electrons on a 3×3×3 mesh, with the empty bands raised by HSE06's shift. Tauc's line is fitted where α is 30,000 to 200,000 per cm, and no gap is given where it ends well below the cells' lowest transitions. The index is at 633 nm, from our DFT code's ε∞, with that spectrum's dispersion.", "check_against_measurements": {"summary": "Against measurements on dense films and bulk glasses of oxides and oxynitrides, this method's mean error, and its root-mean-square error in a change, were: density 1% low and 5% (45 cases); Young's modulus 18% low and 21% (29 cases); index 1% high and 3% (34 cases); dielectric constant κ 3% low and 37% (76 cases); Tauc gap 13% low and 23% (31 cases, and 1 with no value). Over amorphous materials of all sorts, they were 1% high and 2% for 50 bond lengths, and 1% high and 13% for 53 coordination numbers. No formation energy or thermal conductivity was compared. Those cases had ε∞ from VASP's finite field at one k-point, so the index and κ with our DFT code's ε∞ haven't been compared with measurements.", "properties": {"density": {"bar": "met", "least_change_taken_as_resolved": "12%"}, "Young's modulus": {"bar": "missed, with an error in a change of 21% (23% among films), against a bar of 11% and 64% for predicting no change", "least_change_taken_as_resolved": "26%"}, "refractive index": {"bar": "missed, with an error in a change of 4.1% among films, against a bar of 3.5% and 19% for predicting no change", "least_change_taken_as_resolved": "7%"}, "dielectric constant κ": {"bar": "missed, with an error in a change of 37% (45% among films), against a bar of 15% and 90% for predicting no change", "least_change_taken_as_resolved": "57%"}, "mean bond length": {"bar": "missed, with an error in a change of 2.7% among films, against a bar of 2% and 22% for predicting no change", "least_change_taken_as_resolved": "4%"}, "mean coordination number": {"bar": "missed, with an error in a change of 13% (15% among films), against a bar of 10% and 69% for predicting no change", "least_change_taken_as_resolved": "17%"}}}, "atoms_in_the_cell": {"In": 14, "O": 55, "Si": 6, "Zn": 22}, "density_g_per_cm3": 5.535, "youngs_modulus_gpa": 87.878, "mean_coordination": 4.595, "mean_bond_length_angstrom": 2.006, "formation_energy_ev_per_atom": -1.898, "static_dielectric_constant": 11.471, "refractive_index": 2.009, "bulk_modulus_gpa": 89.097, "shear_modulus_gpa": 32.898, "electronic_dielectric_constant": 3.858, "hse06_gap_between_levels_at_gamma_ev": 2.659, "failures": [], "structure_from_the_learned_potential": {"cubic_cell_side_angstrom": 10.744, "positions_angstrom": {"In": [[7.135, 0.158, 9.668], [0.578, 9.418, 0.918], [4.468, 2.195, 7.63], [6.456, 6.594, 4.583], [0.948, 4.075, 7.448], [8.236, 4.385, 2.013], [4.321, 9.391, 1.854], [6.128, 1.679, 2.407], [5.856, 5.156, 7.798], [2.503, 1.429, 1.409], [3.916, 9.976, 9.345], [0.9, 3.683, 3.126], [2.711, 4.006, 10.206], [2.405, 6.519, 2.3]], "O": [[2.81, 3.34, 6.341], [2.951, 0.786, 8.285], [3.777, 0.078, 0.475], [7.263, 0.617, 1.004], [4.415, 3.904, 8.919], [6.326, 8.545, 2.023], [5.822, 9.421, 8.684], [6.3, 3.172, 6.884], [1.74, 5.576, 8.847], [7.214, 4.455, 9.326], [4.848, 0.2, 3.114], [9.259, 0.477, 5.622], [5.625, 1.472, 9.287], [2.118, 2.008, 3.455], [0.815, 7.103, 1.214], [2.451, 6.532, 6.029], [7.486, 1.697, 4.057], [0.072, 7.478, 6.791], [10.161, 1.898, 3.576], [0.146, 8.483, 9.857], [9.557, 4.017, 8.228], [1.497, 10.168, 5.287], [5.524, 6.119, 2.634], [3.779, 8.261, 0.018], [4.513, 6.625, 8.788], [0.772, 7.273, 4.137], [8.439, 9.315, 7.228], [10.018, 4.956, 3.008], [3.522, 5.735, 0.52], [4.94, 2.98, 3.767], [8.594, 6.909, 4.808], [1.675, 10.223, 2.443], [0.301, 5.094, 5.695], [2.731, 4.837, 3.417], [2.658, 8.887, 7.952], [3.963, 2.943, 0.869], [9.066, 3.065, 5.701], [6.47, 3.51, 1.389], [7.962, 9.045, 10.35], [7.418, 4.669, 3.998], [10.74, 10.653, 7.759], [4.342, 0.746, 5.95], [8.021, 6.501, 1.647], [9.163, 3.689, 0.151], [8.39, 1.022, 8.14], [7.179, 6.908, 7.599], [1.197, 2.878, 9.118], [9.392, 6.116, 9.825], [9.546, 8.784, 1.965], [5.966, 6.751, 0.078], [5.955, 8.573, 5.219], [3.454, 8.053, 3.153], [5.205, 5.491, 5.81], [0.736, 0.732, 0.126], [1.312, 3.372, 1.086]], "Si": [[4.367, 6.813, 10.381], [9.223, 10.726, 7.177], [8.969, 1.793, 4.692], [8.821, 4.617, 9.56], [6.467, 6.977, 1.64], [0.88, 6.646, 5.644]], "Zn": [[1.134, 0.938, 8.941], [7.004, 7.794, 9.292], [8.14, 2.851, 7.457], [9.767, 7.156, 3.115], [9.171, 4.901, 4.897], [3.519, 2.101, 4.757], [4.602, 4.245, 2.296], [10.67, 2.542, 0.013], [5.27, 10.242, 4.8], [2.869, 6.956, 7.845], [3.429, 4.937, 5.296], [8.861, 7.485, 6.647], [5.709, 3.104, 10.345], [9.205, 7.674, 0.227], [0.819, 0.594, 3.954], [6.458, 8.816, 6.983], [6.38, 3.383, 4.98], [0.675, 8.852, 8.05], [0.654, 6.564, 10.072], [2.735, 10.46, 6.639], [7.908, 9.705, 1.604], [2.02, 8.915, 4.026]]}}, "structure_relaxed_by_dft": {"cubic_cell_side_angstrom": 10.709, "positions_angstrom": {"In": [[7.121, 0.139, 9.628], [0.596, 9.398, 0.908], [4.446, 2.18, 7.608], [6.441, 6.577, 4.567], [0.955, 4.051, 7.426], [8.212, 4.386, 2.001], [4.285, 9.365, 1.845], [6.062, 1.705, 2.365], [5.828, 5.132, 7.772], [2.485, 1.418, 1.442], [3.907, 9.933, 9.303], [0.888, 3.675, 3.144], [2.707, 3.97, 10.189], [2.364, 6.506, 2.301]], "O": [[2.81, 3.317, 6.335], [2.937, 0.781, 8.256], [3.704, 0.062, 0.455], [7.224, 0.641, 0.992], [4.401, 3.881, 8.905], [6.296, 8.549, 2.013], [5.807, 9.366, 8.655], [6.267, 3.161, 6.865], [1.749, 5.542, 8.818], [7.188, 4.441, 9.288], [4.767, 0.242, 3.086], [9.211, 0.454, 5.592], [5.614, 1.45, 9.247], [2.07, 1.992, 3.486], [0.783, 7.074, 1.194], [2.463, 6.497, 5.988], [7.398, 1.645, 4.049], [0.084, 7.407, 6.772], [10.077, 1.874, 3.526], [0.172, 8.474, 9.808], [9.533, 4.025, 8.176], [1.44, 10.117, 5.295], [5.503, 6.117, 2.633], [3.756, 8.216, 0.023], [4.509, 6.586, 8.762], [0.777, 7.238, 4.108], [8.421, 9.27, 7.228], [9.986, 4.946, 2.99], [3.523, 5.69, 0.543], [4.907, 2.995, 3.75], [8.572, 6.889, 4.796], [1.684, 10.185, 2.449], [0.324, 5.035, 5.639], [2.724, 4.819, 3.392], [2.668, 8.848, 7.905], [3.966, 2.89, 0.89], [9.017, 3.038, 5.664], [6.446, 3.539, 1.368], [7.943, 9.012, 10.323], [7.39, 4.651, 3.979], [0.007, 10.626, 7.723], [4.354, 0.733, 5.936], [8.008, 6.514, 1.665], [9.134, 3.697, 0.141], [8.373, 1.025, 8.119], [7.158, 6.865, 7.561], [1.185, 2.863, 9.105], [9.352, 6.123, 9.775], [9.536, 8.807, 1.979], [5.957, 6.726, 0.085], [5.964, 8.564, 5.173], [3.448, 8.016, 3.151], [5.19, 5.484, 5.793], [0.702, 0.731, 0.146], [1.316, 3.361, 1.103]], "Si": [[4.356, 6.77, 10.356], [9.197, 10.687, 7.154], [8.896, 1.762, 4.656], [8.795, 4.618, 9.512], [6.449, 6.977, 1.645], [0.891, 6.594, 5.607]], "Zn": [[1.131, 0.922, 8.934], [6.995, 7.743, 9.265], [8.105, 2.842, 7.429], [9.721, 7.162, 3.109], [9.139, 4.883, 4.878], [3.516, 2.062, 4.727], [4.566, 4.265, 2.273], [10.626, 2.542, 0.027], [5.311, 10.245, 4.745], [2.88, 6.921, 7.801], [3.438, 4.897, 5.258], [8.844, 7.44, 6.645], [5.714, 3.087, 10.3], [9.2, 7.662, 0.245], [0.767, 0.571, 3.95], [6.431, 8.779, 6.951], [6.343, 3.38, 4.965], [0.687, 8.82, 7.989], [0.656, 6.552, 10.009], [2.728, 10.434, 6.601], [7.892, 9.703, 1.603], [2.038, 8.892, 4.042]]}}, "run_times": ["r²SCAN response to a field in our DFT code, 4 runs (97 to 102 atoms): 27 to 31 s each on one H100."]}